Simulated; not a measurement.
{"formula": "Ca3BiN", "space_group": "Pm-3m", "property": "surface energy and band edges", "of": {"face": "(1 1 0)", "termination": "half a plane of Ca, with CaBiN at 1.73 Å beneath it as cut"}, "method": {"name": "r²SCAN on a slab, with HSE06 for the band edges that are marked so", "program": "dft", "known_error": "In our tests on ten faces, ionisation energies were on average 0.4 eV off in HSE06 and 0.8 in r²SCAN, and up to 1.1 and 1.7 too low (MgO), and seven faces' affinities 0.3 and 0.4 eV off on average, and up to 0.9 and 1.2; the surface energy is untested."}, "notes": ["The band edges are the crystal's own, and leave out the face's states in the gap.", "The cut leaves half of one plane on each side, and a face that ends in a whole plane can have very different values.", "The cut breaks 17.8 Ca–Bi (3.45 Å) and 5.9 Ca–N (2.44 Å) bonds per nm², for the two new faces together.", "The slab is bare and stoichiometric. A learned potential (PET-OMat) chose its cut and starting positions, from which r²SCAN relaxed it, with its middle held. A reconstruction may have been missed.", "The remaining notes are on the crystal's structure and ground state.", "The ground state's two gaps alone don't show whether spin–orbit coupling has inverted the bands.", "Without spin–orbit coupling, the gap in r²SCAN of a compound of Pb, Bi or Po can be far wider than the real one, as it is in PbTe and Bi₂Te₃.", "With spin–orbit coupling a gap in r²SCAN is usually too narrow, unless the bands are inverted, so it needn't be nearer the real one than the gap without."], "caution": "Some of these results are doubtful; see the notes after them.", "structure": {"cell": {"a": 4.885}, "sites": [["Ca", "3c", 0, 0.5, 0.5], ["Bi", "1a", 0, 0, 0], ["N", "1b", 0.5, 0.5, 0.5]], "relaxed_in": "r²SCAN", "starting_structure": "a measured one from the Crystallography Open Database", "slab": {"atoms": 35, "thickness_A": 24.2, "surface_cell": {"a": 4.89, "b": 6.91, "gamma": 90.0}}}, "values": {"surface_energy_J_per_m2": 0.99, "ionisation_energy_eV": 1.83, "electron_affinity_eV": 1.1, "ionisation_energy_hse06_eV": 1.97, "electron_affinity_hse06_eV": 0.92, "gap_at_face_eV": 0.47, "empty_surface_states_below_conduction_bottom_eV": 0.26, "tensile_surface_stress_averaged_over_directions_N_per_m": 0.2, "outer_atoms_move_out_from_slab_middle_A": {"Ca": -0.42}}, "ground_state": {"method": "r²SCAN", "program": "dft", "energy_above_hull_meV_per_atom": 0, "magnetic_order": "none"}, "notes_on_the_results": {"notes": ["The lowest of the face's empty states lies only 1.37 eV under the vacuum level, and so may reach well outside the face.", "The values leave out spin–orbit coupling, which takes the crystal's gap from 0.73 to 0.39 eV, and can move both band edges. If it inverts the bands, the real face may have states that cross the gap."]}, "run_times": {"this_property": ["The learned potential PET-OMat, first guess at the structure, which DFT may not use (5 atoms): 9 s on 4 vCPUs (AMD EPYC).", "The learned potential PET-OMat, screening and relaxations of candidate slabs, 3 runs (at most 128 atoms): from 37 s (1 face) to 77 s (7 faces) on 16 vCPUs, summing to 2.6 min.", "r²SCAN single point, 11 runs: from 6 s (5 atoms, 300 k-points) to 57 s (30 atoms, 10 k-points, cell with vacuum) on 4 vCPUs, summing to 4.9 min.", "r²SCAN single point, 12 runs (cell with vacuum): from 25 s (25 atoms, 30 k-points) to 2.4 min (45 atoms, 60 k-points) on 16 vCPUs (AMD EPYC), summing to 13 min.", "r²SCAN relaxation in a fixed cell, 9 runs (cell with vacuum): from 35 s (25 atoms, 20 k-points, 5 steps) to 2.9 min (45 atoms, 32 k-points, 6 steps) on 16 vCPUs, summing to 12 min.", "r²SCAN single point with band energies, 3 runs (cell with vacuum): from 1.8 min (50 atoms, 18 k-points, bands at 18 k-points) to 3.2 min (90 atoms, 9 k-points, bands at 12 k-points) on 16 vCPUs, summing to 7.6 min.", "r²SCAN single point with band energies, 2 runs (5 atoms, bands at 1 k-point): 6 s (128 k-points) and 6 s (256 k-points) on 4 vCPUs (AMD EPYC).", "HSE06 single point (5 atoms, 128 k-points): 7 s on 16 vCPUs (AMD EPYC).", "HSE06 single point, 3 runs (cell with vacuum): from 8.5 min (25 atoms, 12 k-points) to 19 min (30 atoms, 10 k-points) on 16 vCPUs (AMD EPYC), summing to 40 min.", "HSE06 single point (60 atoms, 4 k-points, cell with vacuum): 32 min on 32 vCPUs (AMD EPYC).", "Together these used 37 vCPU-hours.", "These runs were for 5 cuts of its faces together."]}}